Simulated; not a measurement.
{"formula": "AgCuIn2Te4", "space_group": "I-4", "property": "surface energy and band edges", "of": {"face": "(0 0 1)", "terminations": ["AgIn, with 2 Te at 1.66 Å beneath it as cut", "2 Te, with CuIn at 1.51 Å beneath it as cut"]}, "method": {"name": "r²SCAN+rVV10 on a slab", "program": "dft"}, "notes": ["The cut breaks 5.0 Ag–Te (2.76 Å) and 5.0 In–Te (2.81 Å) bonds per nm², for the two new faces together.", "The slab's two sides differ, so its energy and stress are their means, and any pair of numbers is in the order of the terminations.", "The slab is bare and stoichiometric. A learned potential (PET-OMat) chose its cut.", "The values leave out spin–orbit coupling.", "The remaining notes are on the crystal's structure and ground state.", "The ground state's two gaps alone don't show whether spin–orbit coupling has inverted the bands.", "r²SCAN+rVV10 puts Cu's and Ag's filled d levels too high, so such a compound's gap is typically 0.6 to 1.1 eV too narrow, and can close.", "With spin–orbit coupling a gap in r²SCAN+rVV10 is usually too narrow, unless the bands are inverted, so it needn't be nearer the real one than the gap without."], "caution": "Some of these results are doubtful; see the notes after them.", "structure": {"cell": {"a": 6.316, "c": 12.662}, "sites": [["Ag", "2a", 0, 0, 0], ["Cu", "2c", 0, 0.5, 0.25], ["In", "2b", 0, 0, 0.5], ["In", "2d", 0, 0.5, 0.75], ["Te", "8g", 0.2304, 0.2637, 0.1308]], "relaxed_in": "r²SCAN+rVV10", "starting_structure": "a calculated one from the Materials Project", "slab": {"atoms": 24, "thickness_A": 19.0, "surface_cell": {"a": 6.32, "b": 6.32, "gamma": 90.0}}}, "values": {"mean_surface_energy_J_per_m2": null, "ionisation_energy_eV": null, "electron_affinity_eV": null}, "ground_state": {"method": "r²SCAN+rVV10", "program": "dft", "energy_above_hull_meV_per_atom": 3, "magnetic_order": "none"}, "notes_on_the_results": {"notes": ["As cut, the slab has an electric field inside, from a polar cut or from charge that passes between its sides, and it wasn't relaxed. Another termination of this face needn't have one. Such a field tilts a slab's levels, and makes its energy depend on its thickness. So its figures are unreliable, and none is given as a value."], "on_the_method": {"known_error": "None applies, since it gives no value."}}, "run_times": {"this_property": ["The learned potential PET-OMat, first guess at the structure, which DFT may not use (8 atoms): 11 s on 4 vCPUs (AMD EPYC).", "The learned potential PET-OMat, screening and relaxations of candidate slabs, 3 runs (at most 128 atoms): from 44 s (1 face) to 6.1 min (14 faces) on 16 vCPUs (AMD EPYC), summing to 7.9 min.", "r²SCAN+rVV10 single point, 22 runs: from 20 s (32 atoms, 6 k-points, cell with vacuum) to 3.4 min (48 atoms, 45 k-points, cell with vacuum) on 16 vCPUs (AMD EPYC), summing to 22 min.", "r²SCAN+rVV10 single point, 3 runs (8 atoms): from 23 s (128 k-points) to 40 s (150 k-points) on 4 vCPUs (AMD EPYC), summing to 95 s.", "r²SCAN+rVV10 relaxation in a fixed cell, 8 runs (cell with vacuum): from 25 s (24 atoms, 9 k-points, 5 steps) to 3.0 min (48 atoms, 8 k-points, 12 steps) on 16 vCPUs (AMD EPYC), summing to 9.5 min.", "r²SCAN+rVV10 single point with band energies, 4 runs (cell with vacuum): from 72 s (32 atoms, 20 k-points, bands at 20 k-points) to 3.0 min (48 atoms, 15 k-points, bands at 17 k-points) on 16 vCPUs (AMD EPYC), summing to 7.4 min.", "r²SCAN+rVV10 single point with band energies (8 atoms, 75 k-points, bands at 1 k-point): 12 s on 4 vCPUs (AMD EPYC).", "HSE06 single point with band energies (8 atoms, 75 k-points, bands at 1 k-point): 34 s on 16 vCPUs (AMD EPYC).", "HSE06 single point, 5 runs: from 62 s (8 atoms, 75 k-points) to 30 min (32 atoms, 6 k-points, cell with vacuum) on 16 vCPUs (AMD EPYC), summing to 77 min.", "Together these used 33 vCPU-hours.", "These runs were for 5 cuts of its faces together."]}}